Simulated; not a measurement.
{"material": "amorphous Ga₃₅Sn₃₃Zn₃₂ oxide", "nominal_atomic_percent": {"Ga": 13.97, "O": 60.08, "Sn": 13.17, "Zn": 12.77}, "how_its_cells_were_made": "The learned potential PET-MAD-S 1.6 cooled 6 melts of about 100 atoms (starting temperature 3300 to 3700 K) at 73 to 240 K/ps, with its pressure corrected to DFT's, to 45% of their starting temperature, and then to 300 K in a few ps. VASP, in r²SCAN+rVV10 without spin, then relaxed each glass's atoms and volume at 0 K. Springs kept the hot anions from pairing. So fast a quench leaves more disorder than a real glass has, and the composition may really crystallise or unmix.", "cell": "Number 4 of 6. One cell's values scatter about the glass's.", "atoms_in_the_cell": {"Ga": 14, "O": 60, "Sn": 13, "Zn": 13}, "structure": {"method": "A learned potential's quench, last relaxed in r²SCAN+rVV10 by our DFT code.", "cubic_cell_side_angstrom": 10.727, "positions_angstrom": {"Ga": [[8.38, 2.15, 7.97], [5.58, 2.89, 2.7], [2.39, 8.4, 8.05], [3.77, 3.72, 8.43], [9.92, 9.99, 3.44], [0.84, 5.3, 9.01], [0.06, 0.01, 8.61], [10.28, 6.31, 3.67], [4.29, 10.68, 3.0], [5.91, 9.37, 0.24], [7.28, 9.06, 5.05], [3.07, 4.7, 0.23], [9.49, 9.08, 0.22], [2.58, 4.88, 3.0]], "O": [[10.0, 2.75, 1.68], [4.23, 7.75, 7.8], [7.03, 5.9, 10.43], [4.36, 5.03, 9.69], [3.83, 7.59, 3.97], [9.08, 5.98, 7.87], [7.15, 3.68, 3.25], [7.39, 3.12, 9.22], [0.45, 1.01, 7.09], [0.57, 4.34, 7.29], [9.93, 10.42, 1.57], [8.55, 8.68, 6.37], [10.48, 6.62, 5.46], [3.34, 10.13, 6.91], [3.75, 4.67, 6.88], [5.15, 2.99, 0.93], [5.76, 10.08, 5.35], [7.62, 8.84, 0.71], [10.17, 4.63, 10.05], [0.68, 9.19, 7.84], [4.95, 7.8, 0.06], [9.64, 7.24, 0.55], [2.58, 8.46, 1.65], [0.44, 9.95, 4.85], [7.8, 5.54, 5.55], [0.86, 0.74, 10.29], [2.04, 1.96, 4.44], [8.16, 9.3, 3.48], [4.0, 3.48, 3.45], [5.24, 9.45, 2.01], [4.66, 2.16, 8.9], [0.84, 5.69, 2.47], [2.33, 7.95, 5.96], [9.84, 1.94, 9.06], [6.17, 7.61, 5.56], [2.24, 4.85, 4.76], [10.09, 4.22, 4.34], [5.44, 2.81, 5.72], [0.67, 8.83, 10.64], [3.06, 0.58, 1.69], [1.68, 5.96, 10.68], [8.45, 3.25, 6.53], [5.72, 1.11, 3.16], [3.66, 5.71, 1.77], [6.32, 5.56, 7.77], [7.67, 1.28, 0.83], [7.4, 0.73, 7.37], [2.83, 2.06, 6.93], [3.08, 9.73, 9.46], [5.87, 0.02, 9.78], [2.09, 3.65, 1.52], [9.17, 10.22, 9.53], [6.24, 6.74, 2.51], [1.65, 6.66, 8.12], [3.18, 10.13, 4.33], [8.73, 5.97, 2.75], [0.17, 8.13, 3.02], [2.13, 3.73, 9.35], [6.88, 8.1, 8.61], [8.87, 1.01, 3.79]], "Sn": [[1.92, 0.44, 5.79], [2.13, 10.11, 0.39], [3.42, 3.29, 5.43], [7.78, 6.87, 1.23], [7.55, 7.0, 7.03], [0.91, 7.3, 1.19], [5.4, 6.68, 9.16], [4.31, 8.56, 5.78], [8.99, 2.91, 3.42], [9.69, 4.85, 6.26], [6.14, 2.02, 10.3], [9.65, 1.32, 0.27], [4.43, 7.52, 2.09]], "Zn": [[7.47, 9.9, 8.43], [2.2, 5.98, 6.38], [4.0, 0.42, 8.45], [6.09, 1.1, 5.98], [1.93, 8.5, 4.03], [7.07, 5.66, 3.83], [2.38, 2.12, 2.58], [7.4, 0.21, 2.56], [1.07, 2.61, 8.01], [10.57, 8.44, 6.27], [8.37, 4.91, 9.43], [6.57, 4.13, 6.49], [0.26, 4.29, 0.98]]}}, "density": {"method": "The volume that VASP's r²SCAN+rVV10 gave after the learned potential's quench.", "known_error": "It was 4% from the measured density (root mean square) in 45 oxide glasses and dense films.", "g_per_cm3": 5.82}, "thermal_conductivity": {"method": "Calculated by the harmonic theory of Allen and Feldman, in r²SCAN+rVV10 without spin, by our plane-wave PAW DFT code. That relaxed the cell's atoms again at its volume, to 0.003 eV/Å, and found its force constants by perturbation theory, at 500 eV and Γ. They were interpolated to 4×4×4 wavevectors, with the long-ranged forces of the Born charges. A mode's diffusivity sums its couplings to the others by the heat flux, and we gave that sum's delta function a Gaussian's standard deviation of 1 meV, which is four spacings of the lower half of the modes. The modes have Bose–Einstein statistics, and the structure is frozen at every temperature. Anharmonicity, the long free paths of sound waves, any electrons' heat and a film's interfaces are left out.", "known_error": "It usually reads low, and it failed its check on films. For about 55 bulk oxide glasses at room temperature, it gave a median 0.8 of the measured value, and 0.65 to 1.1 for eight in ten. About a quarter of those were measured as diffusivities, which we multiplied by our own heat capacities. For 19 oxide and nitride films the median was 0.8 too, but that range was 0.5 to 1.6, and it predicted the changes between one laboratory's films no better than assuming none. In–Zn and In–Ga–Zn oxides read 0.45 to 0.75, and no oxide of Hf or Zr could be checked. Other temperatures are nearly unchecked, and the cold values can be much lower still, as Si₃N₄'s was at 100 K.", "at_300_k_w_per_m_k": 0.823, "along_x_y_and_z_at_300_k_w_per_m_k": [0.774, 0.851, 0.844], "by_temperature_w_per_m_k": {"100 K": 0.453, "150 K": 0.604, "200 K": 0.705, "250 K": 0.774, "300 K": 0.823, "400 K": 0.883, "500 K": 0.915, "600 K": 0.935}}, "dielectric_response": {"method": "Perturbation theory in r²SCAN+rVV10 by our DFT code, on a shifted 2×2×2 mesh, with the ions' part from the harmonic modes at Γ. One soft mode can dominate that part in a cell.", "known_error": "These weren't themselves checked against measurements. In 356 oxide cells both constants were a median 2% above those of a method in VASP, whose static constant erred by about 25% against measured oxides. That one was 1.6 to 1.8 times too high for five of nine films with much La or Zr, and only 0.4 to 0.6 of the four highest measured constants, those of Nb₂O₅, SrTa₂O₆, LaLuO₃ and a bismuth borate.", "electronic_dielectric_constant": 3.97, "static_dielectric_constant": 13.4, "mean_born_charges_e": {"Ga": 2.98, "O": -2.02, "Sn": 3.95, "Zn": 2.18}}, "notes_on_the_results": {"remarks": ["1 of the 6 melts showed Bragg peaks at first, and ended amorphous only when cooled again, faster."]}, "run_times": ["r²SCAN+rVV10 relaxation, perturbation theory with a field and Allen–Feldman sums in our DFT code (100 atoms): 558 s on 16 vCPUs (AMD EPYC)."]}